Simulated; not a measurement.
{"formula": "NbS3", "space_group": "P-1", "property": "infrared spectrum", "method": {"name": "r²SCAN+rVV10, from the harmonic vibrations at Γ and the Born charges, with the response to a field in r²SCAN", "program": "dft", "known_error": "In our tests of r²SCAN on 200 measured infrared and Raman lines of 41 crystals, half of the frequencies were within 1.6% and nine in ten within 7%, soft ones worst, but no intensity was compared with a measurement."}, "notes": ["By symmetry, the optical modes are 24Ag, seen in Raman spectra alone; and 21Au, seen in infrared spectra alone."], "caution": "The crystal's structure or ground state is in some doubt; see the notes after the results.", "values": {"infrared_active_lines": 21, "strongest_line_cm-1": 323, "its_intensity_km_per_mol": 79.2, "total_intensity_km_per_mol": 391, "highest_polar_longitudinal_frequency_cm-1": 581, "lines": [{"frequency_cm-1": 66, "symmetry": "Ag", "relative_intensity": null, "raman_active": true, "kinetic_energy": "S 98%", "motion": "shifts S₂ groups"}, {"frequency_cm-1": 240, "symmetry": "Au", "relative_intensity": 39, "raman_active": false, "kinetic_energy": "S 89%", "motion": "shifts S₂ groups"}, {"frequency_cm-1": 246, "symmetry": "Au", "relative_intensity": 67, "raman_active": false, "kinetic_energy": "S 97%", "motion": "stretches Nb–S"}, {"frequency_cm-1": 323, "symmetry": "Au", "relative_intensity": 100, "raman_active": false, "kinetic_energy": "S 67%, Nb 33%", "motion": "stretches Nb–S"}, {"frequency_cm-1": 331, "symmetry": "Au", "relative_intensity": 40, "raman_active": false, "kinetic_energy": "S 67%, Nb 33%", "motion": "stretches Nb–S"}, {"frequency_cm-1": 335, "symmetry": "Au", "relative_intensity": 79, "raman_active": false, "kinetic_energy": "S 65%, Nb 35%", "motion": "stretches Nb–S"}, {"frequency_cm-1": 338, "symmetry": "Au", "relative_intensity": 60, "raman_active": false, "kinetic_energy": "S 68%, Nb 32%", "motion": "stretches Nb–S"}, {"frequency_cm-1": 564, "symmetry": "Au", "relative_intensity": 13, "raman_active": false, "kinetic_energy": "S 99%", "motion": "stretches S–S"}, {"frequency_cm-1": 577, "symmetry": "Au", "relative_intensity": 52, "raman_active": false, "kinetic_energy": "S 99%", "motion": "stretches S–S"}, {"frequency_cm-1": 580, "symmetry": "Ag", "relative_intensity": null, "raman_active": true, "kinetic_energy": "S 99%", "motion": "stretches S–S"}], "all_absorbing_lines_cm-1": [66, 108, 153, 155, 189, 201, 231, 240, 246, 268, 275, 300, 310, 323, 331, 335, 338, 351, 400, 564, 577], "their_relative_intensities": [1, 1, 0, 1, 1, 2, 5, 39, 67, 11, 5, 3, 2, 100, 40, 79, 60, 4, 8, 13, 52]}, "structure": {"cell": {"a": 4.995, "b": 6.754, "c": 9.184, "alpha": 90.07, "beta": 97.19, "gamma": 90.02}, "sites": [["Nb", "2i", 0.2137, 0.0973, 0.3447], ["Nb", "2i", 0.2167, 0.6492, 0.3537], ["S", "2i", 0.0244, 0.6229, 0.8126], ["S", "2i", 0.0352, 0.133, 0.837], ["S", "2i", 0.26, 0.3661, 0.544], ["S", "2i", 0.2651, 0.8856, 0.5633], ["S", "2i", 0.3662, 0.8678, 0.1564], ["S", "2i", 0.3779, 0.3764, 0.1857]], "relaxed_in": "r²SCAN+rVV10", "starting_structure": "a calculated one from the Materials Project"}, "ground_state": {"method": "r²SCAN+rVV10", "program": "dft", "energy_above_hull_meV_per_atom": 21, "magnetic_order": "none"}, "notes_on_the_results": {"notes": ["The Born charges, as means over directions and each element's atoms, are 1.84 for Nb and −0.61 for S.", "The lines are at their harmonic, transverse frequencies. Stability away from Γ wasn't calculated. Only some are described one by one, mostly the strongest. Intensities are areas, averaged over directions and for a mole of the formula as it's written. A relative one has the largest as 100, and is null where symmetry forbids the line. Only the main shares of the kinetic energy are given.", "The remaining notes are on the crystal's structure and ground state.", "The crystal lies 21 meV per atom above another structure of this formula, one from the Materials Project in space group P2_1/m.", "In r²SCAN+rVV10, a gap as narrow as this crystal's is often half the real one, or less."]}, "run_times": {"this_property": ["r²SCAN+rVV10 finite-difference Γ-point phonons with their ground state (16 atoms, 128 k-points): 37 min on 16 vCPUs (AMD EPYC).", "r²SCAN DFPT permittivity and Born charges with their ground state (16 atoms, 128 k-points, 864-point k-mesh for the field's response in a reduced basis): 6.0 min on 16 vCPUs (AMD EPYC).", "Together these used 12 vCPU-hours."]}}